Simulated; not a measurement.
{"formula": "CuNiP2O7", "space_group": "P-1", "property": "electric field gradients and quadrupole couplings", "method": {"name": "r²SCAN+U (U = 3 eV on Cu and 2.4 eV on Ni)", "program": "our DFT code", "known_error": "In our tests on 74 crystals, none a known magnet or with a U, 83 quadrupole couplings lay typically 10% from the measured ones, but small ones can be far off, and in four salts with nearly degenerate d orbitals Fe's Mössbauer splittings were mostly 1.6 to 3 times too large."}, "notes": ["The gradients are for atoms at rest. Vzz is the tensor's principal value of largest size. A coupling is the size of eQVzz/h, for the isotope's tabulated quadrupole moment Q (Stone, IAEA, INDC(NDS)-0833, 2021). A site's number counts its element's sites in the structure's order.", "The gradient at Ni is less sure than the known error says. In our repeats of gradients over 0.3 × 10²¹ V/m² that passed our other checks, our DFT code's and VASP's sizes differed by over a quarter at 17 of 48 sites of Ni and 12 of 44 of Ir, against 4% of all others.", "The gradients are those of the magnetic state, whose order, uneven filling of the orbitals or slight distortion can give a site a gradient or an asymmetry that the structure's symmetry forbids. Where it makes a site's atoms differ, the largest is given. An NQR line leaves out the hyperfine field of that order, which would split it.", "The remaining notes are on the crystal's structure and ground state.", "In our tests on ten oxides and oxychlorides of divalent Cu, the gap in r²SCAN with a U missed measured ones by 0.4 eV on average, and was from 1.0 too narrow to 0.4 too wide.", "r²SCAN+U can choose the wrong magnetic order, or give one to a crystal that really has none.", "Where Cu is beyond divalent, the gap and the moments can be false: r²SCAN with a U gave both to LaCuO₃, whose films are paramagnetic metals (Wang et al., arXiv:2504.07369, 2025)."], "caution": "Some of these results are doubtful; see the notes after them.", "values": {"sites": {"Cu": {"Vzz_1e21_V_per_m2": -17.7, "asymmetry": 0.45, "Vzz_axis": "at 82° to its shortest bond (to O)", "isotope": "63Cu", "quadrupole_coupling_size_MHz": 94.4, "highest_NQR_line_MHz": 48.8}, "Ni": {"Vzz_1e21_V_per_m2": 2.54, "asymmetry": 0.97, "isotope": "61Ni", "quadrupole_coupling_size_MHz": 9.96, "highest_NQR_line_MHz": 5.71}, "P1": {"Vzz_1e21_V_per_m2": 5.46, "asymmetry": 0.33}, "P2": {"Vzz_1e21_V_per_m2": 5.6, "asymmetry": 0.34}, "O1": {"Vzz_1e21_V_per_m2": 9.48, "asymmetry": 0.89, "isotope": "17O", "quadrupole_coupling_size_MHz": 5.87, "highest_NQR_line_MHz": 1.58}, "O2": {"Vzz_1e21_V_per_m2": 9.11, "asymmetry": 0.87, "isotope": "17O", "quadrupole_coupling_size_MHz": 5.64, "highest_NQR_line_MHz": 1.52}, "O3": {"Vzz_1e21_V_per_m2": 9.62, "asymmetry": 0.65, "isotope": "17O", "quadrupole_coupling_size_MHz": 5.95, "highest_NQR_line_MHz": 1.67}, "O4": {"Vzz_1e21_V_per_m2": 10.8, "asymmetry": 0.36, "isotope": "17O", "quadrupole_coupling_size_MHz": 6.7, "highest_NQR_line_MHz": 1.96}, "O5": {"Vzz_1e21_V_per_m2": -9.35, "asymmetry": 0.99, "isotope": "17O", "quadrupole_coupling_size_MHz": 5.79, "highest_NQR_line_MHz": 1.53}, "O6": {"Vzz_1e21_V_per_m2": 13.9, "asymmetry": 0.35, "isotope": "17O", "quadrupole_coupling_size_MHz": 8.6, "highest_NQR_line_MHz": 2.52}, "O7": {"Vzz_1e21_V_per_m2": 9.69, "asymmetry": 0.48, "isotope": "17O", "quadrupole_coupling_size_MHz": 6.0, "highest_NQR_line_MHz": 1.73}}}, "structure": {"cell": {"a": 5.344, "b": 6.333, "c": 7.364, "alpha": 81.36, "beta": 87.87, "gamma": 71.8}, "sites": [["Cu", "2i", 0.2319, 0.3415, 0.3144], ["Ni", "2i", 0.1621, 0.8415, 0.8537], ["P", "2i", 0.2724, 0.3022, 0.8777], ["P", "2i", 0.319, 0.8109, 0.4123], ["O", "2i", 0.1005, 0.5472, 0.8217], ["O", "2i", 0.1025, 0.1494, 0.927], ["O", "2i", 0.1495, 0.0479, 0.3312], ["O", "2i", 0.1988, 0.6312, 0.3917], ["O", "2i", 0.4035, 0.8062, 0.6107], ["O", "2i", 0.4071, 0.2298, 0.6912], ["O", "2i", 0.4723, 0.2827, 0.0222]], "relaxed_in": "r²SCAN+U (U = 3 eV on Cu and 2.4 eV on Ni)", "starting_structure": "a guess, made by putting other elements into another crystal's structure, and relaxing or resizing it with learned potentials"}, "ground_state": {"method": "r²SCAN+U", "program": "our DFT code", "energy_above_hull_meV_per_atom": 0, "magnetic_order": "antiferromagnetic"}, "notes_on_the_results": {"notes": ["By Löwdin's projections, Cu's d orbitals hold 9.22 electrons, and dxy + dx²−y² − (dxz + dyz)/2 − dz² is −0.70, with z along the axis of Vzz. These counts move charge from anions to cations, so they compare only between sites with like neighbours, and to about 0.03 electron. A positive imbalance makes Vzz more positive, but uneven p orbitals, which aren't counted, often outweigh it.", "Where the asymmetry is near 1, Vzz's sign and axis say little.", "The remaining notes are on the crystal's structure and ground state.", "The electrons with a U may settle in several states, and this is the lowest that a search found in this cell."]}, "run_times": {"this_property": ["Our DFT code, r²SCAN+U single point with electric field gradients (44 atoms, 96 k-points, spin-polarised): 57 s on 16 vCPUs (AMD EPYC).", "Our DFT code, r²SCAN+U single point (44 atoms, 96 k-points, spin-polarised): 1.7 min on 16 vCPUs (AMD EPYC).", "Together these used 43 vCPU-minutes."]}}